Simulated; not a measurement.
{"formula": "Tl3CoCl6", "space_group": "Cmc2_1", "property": "magnetic ordering temperature, exchange couplings and magnons", "method": {"name": "r²SCAN linear response, with a classical Monte Carlo", "program": "The DFT code and UppASD 6.0.2"}, "notes": ["These values belong to the calculated collinear order, which may well not be the real one, and another order would have others.", "The spins are turned slightly, with all the electrons free to relax, and the energy is mapped on E = −Σ J e·e over pairs of unit vectors, so a positive J favours parallel spins.", "The response leaves out the U with which the crystal was relaxed.", "The model leaves out anisotropy, which can hold a collinear order against a small gain.", "The Curie–Weiss temperature is much rougher than an ordering temperature, and can have the wrong sign where couplings compete.", "A coupling's neighbours are the number of such pairs that an atom of its first site has, on average.", "An element's sites are numbered as they come in the structure.", "The values leave out spin–orbit coupling.", "The remaining notes are on the crystal's structure and ground state.", "r²SCAN+U+rVV10 can choose the wrong magnetic order, or give one to a crystal that really has none."], "caution": "Some of these results are doubtful; see the notes after them.", "structure": {"cell": {"a": 10.933, "b": 14.77, "c": 7.303}, "sites": [["Tl", "4a", 0, 0.1223, 0], ["Tl", "8b", 0.1905, 0.3987, 0.0144], ["Co", "4a", 0, 0.3156, 0.5804], ["Cl", "4a", 0, 0.2987, 0.2743], ["Cl", "4a", 0, 0.4609, 0.6866], ["Cl", "8b", 0.1714, 0.254, 0.7043], ["Cl", "8b", 0.1634, 0.0032, 0.2604]], "relaxed_in": "r²SCAN+U+rVV10 (U = 2.3 eV on Co)", "starting_structure": "a calculated one from the Alexandria database"}, "values": {"curie_temperature_K": null, "mean_field_temperature_K": null, "curie_weiss_temperature_K": 40, "model_keeps_the_order": false, "magnon_bandwidth_meV": null, "mean_spins_with_what_they_induce_μB": {"Co": 3.93}, "chief_couplings": [{"pair": "Co–Co", "distance_Å": 6.56, "neighbours": 2, "J_meV": 1.52}, {"pair": "Co–Co", "distance_Å": 6.85, "neighbours": 4, "J_meV": 0.82}, {"pair": "Co–Co", "distance_Å": 7.3, "neighbours": 2, "J_meV": 2.71}, {"pair": "Co–Co", "distance_Å": 10.01, "neighbours": 2, "J_meV": 0.14}, {"pair": "Co–Co", "distance_Å": 10.93, "neighbours": 2, "J_meV": -0.29}, {"pair": "Co–Co", "distance_Å": 11.74, "neighbours": 8, "J_meV": 0.11}, {"pair": "Co–Co", "distance_Å": 12.4, "neighbours": 4, "J_meV": -0.26}]}, "ground_state": {"method": "r²SCAN+U+rVV10", "program": "dft", "energy_above_hull_meV_per_atom": 124, "magnetic_order": "ferromagnetic", "kind_of_order_is_decided_in_this_method": false}, "notes_on_the_results": {"notes": ["An oxide or a halide without a gap is often a false metal, whose couplings can be far from the real crystal's.", "In this calculation it is a metal. The moments on Tl2 (0.14 μB), Cl1 (0.18 μB), Cl2 (0.18 μB), Cl3 (0.19 μB) and Cl4 (0.10 μB) count as induced, and not as spins. Induced moments are by Hirshfeld's partitioning.", "All of one atom's couplings add up to: Co +10.4 meV. The model fades them out between 12 and 24 Å, and each sum is of the faded ones, though the chief couplings are given whole.", "Cooled in UppASD, the model ends in a spiral with a period of about 30 Å, 0.60 meV per spin below this order. That gain is 10.3% of the cooled state's energy. In that state the Co–Co pairs at 6.85 Å that are parallel in this order have a mean cosine of +0.42, and the Co–Co pairs at 10.93 Å that are parallel in this order have a mean cosine of −0.65.", "In a classical Monte Carlo (UppASD) the cooled state orders at 29 K, against 45 K in mean field. Since that state isn't the collinear order that was calculated, neither of its temperatures is given as a value. Couplings from small turns may not hold so far from the calculated order, so they suggest only that turning some spins would lower it.", "The response is on a k-mesh of 216 points, with a smearing of 0.1 eV.", "A metal's distant couplings converge slowly. In our test on 142 metals of up to 16 atoms, by the force theorem, a k-mesh 1.5 times as fine, with the couplings faded out by 36 Å, changed the mean-field temperature by a median 1%. It changed those stiffnesses and magnon speeds that we would give as values by a median 3%, and one in ten by over 14%, and it reversed the order's stability against small turns in 9 of the metals.", "The remaining notes are on the crystal's structure and ground state.", "The crystal's strongest bonds, judged by their lengths, formed chains before its relaxation, and now form a three-dimensional network.", "The magnetic order is undecided, since the lowest states are too close to rank with confidence.", "The crystal comes out as a metal with its U, which suits insulators: a U favours moments, and an order of charges or orbitals that would open a gap can be missed."]}, "run_times": {"this_property": ["r²SCAN single point (20 atoms, 24 k-points, spin-polarised, light settings): 90 s on 4 vCPUs (Intel Xeon).", "r²SCAN single point with exchange couplings (20 atoms, 216 k-points, spin-polarised): 8.7 min on 60 vCPUs (Intel Xeon).", "UppASD, classical Heisenberg Monte Carlo temperature scan with the model's ground state (2 spins and 212 couplings per cell, supercells of some thousands of spins): 2.6 min on 2 vCPUs (AMD EPYC).", "Together these used 8.9 vCPU-hours."]}}